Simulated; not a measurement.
{"formula": "Mn2Fe2Ni2GaAl", "space_group": "P-4m2", "property": "Bader charges", "method": {"name": "r²SCAN, with Bader's analysis of the density", "program": "our DFT code", "known_error": "In our tests on over 100 crystals, our DFT code's and VASP's mean charges of an element differed by 0.01 e in the median, and by about 0.3 e at most, in perchlorates, where our DFT code's match a calculation with all the electrons."}, "notes": ["Sites are numbered by element in the order of the structure's list, and are given only where an element's atoms differ by 0.05 e or more.", "A range is over the atoms of one site, which the magnetic order or its distortion makes unlike.", "A Bader charge is not an oxidation state: in a salt it's usually smaller, and in an alloy it also counts how the atoms share the space.", "Our own script averages the atoms' charges, and gives any maximum of the density on a bond between two like atoms of a non-metal or metalloid to those atoms.", "Electrons between the atoms, as in an electride, count as an atom's unless the density has a maximum there.", "The remaining notes are on the crystal's structure and ground state.", "r²SCAN puts the magnetic metals Cr, Fe and Co too low in energy beside many of their compounds, so one that has been made can seem unstable, most of all where that element is among its competing phases.", "A non-collinear magnetic order, of which none was calculated, may be lower.", "r²SCAN can give a metal moments that are too large, or that the real one lacks, and can choose the wrong order."], "caution": "The crystal's structure or ground state is in some doubt; see the notes after the results.", "structure": {"cell": {"a": 4.068, "c": 5.806}, "sites": [["Mn", "1a", 0, 0, 0], ["Mn", "1c", 0.5, 0.5, 0.5], ["Fe", "2g", 0, 0.5, 0.2496], ["Ni", "2g", 0, 0.5, 0.7484], ["Ga", "1b", 0.5, 0.5, 0], ["Al", "1d", 0, 0, 0.5]], "relaxed_in": "r²SCAN", "starting_structure": "a calculated one from the Open Quantum Materials Database"}, "values": {"mean_charges_e": {"Mn": 0.46, "Fe": -0.46, "Ni": -0.86, "Ga": 0.05, "Al": 1.68}, "charges_of_unlike_sites_e": {"Fe": {"from": -0.56, "to": -0.37}, "Ni": {"from": -0.91, "to": -0.82}}, "mean_basin_volumes_Å3": {"Mn": 11.0, "Fe": 13.5, "Ni": 14.0, "Ga": 12.6, "Al": 6.5}}, "ground_state": {"method": "r²SCAN", "program": "our DFT code", "energy_above_hull_meV_per_atom": 112, "magnetic_order": "ferrimagnetic"}, "notes_on_the_results": {"notes": ["The remaining notes are on the crystal's structure and ground state.", "In its magnetic order, a distortion shifts atoms by up to 0.05 Å, which is averaged out in the structure that is given."]}, "run_times": {"this_property": ["Our DFT code, r²SCAN single point with Bader charges (8 atoms, 864 k-points, spin-polarised): 45 s on 16 vCPUs (AMD EPYC)."]}}